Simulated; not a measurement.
{"formula": "ZnS", "space_group": "P6_3mc", "property": "Bader charges", "method": {"name": "r²SCAN, with Bader's analysis of the density", "program": "our DFT code", "known_error": "In our tests on over 100 crystals, our DFT code's and VASP's mean charges of an element differed by 0.01 e in the median, and by about 0.3 e at most, in perchlorates, where our DFT code's match a calculation with all the electrons."}, "notes": ["A Bader charge is not an oxidation state: in a salt it's usually smaller, and in an alloy it also counts how the atoms share the space.", "Our own script averages the atoms' charges, and gives any maximum of the density on a bond between two like atoms of a non-metal or metalloid to those atoms.", "The remaining notes are on the crystal's structure and ground state.", "The gap in r²SCAN is typically 20 to 30% too narrow, by our tests."], "structure": {"cell": {"a": 3.811, "c": 62.244}, "sites": [["Zn", "2a", 0, 0, 0], ["Zn", "2a", 0, 0, 0.15], ["Zn", "2a", 0, 0, 0.2999], ["Zn", "2b", "1/3", "2/3", 0.05], ["Zn", "2b", "1/3", "2/3", 0.1999], ["Zn", "2b", "1/3", "2/3", 0.3499], ["Zn", "2b", "1/3", "2/3", 0.45], ["Zn", "2b", "1/3", "2/3", 0.6], ["Zn", "2b", "1/3", "2/3", 0.7499], ["Zn", "2b", "1/3", "2/3", 0.9], ["S", "2a", 0, 0, 0.0375], ["S", "2a", 0, 0, 0.1874], ["S", "2a", 0, 0, 0.3374], ["S", "2b", "1/3", "2/3", 0.0875], ["S", "2b", "1/3", "2/3", 0.2374], ["S", "2b", "1/3", "2/3", 0.3874], ["S", "2b", "1/3", "2/3", 0.4875], ["S", "2b", "1/3", "2/3", 0.6375], ["S", "2b", "1/3", "2/3", 0.7874], ["S", "2b", "1/3", "2/3", 0.9375]], "relaxed_in": "r²SCAN", "starting_structure": "a calculated one from the Materials Project"}, "values": {"mean_charges_e": {"Zn": 0.96, "S": -0.96}, "mean_basin_volumes_Å3": {"Zn": 13.1, "S": 26.0}}, "ground_state": {"method": "r²SCAN", "program": "our DFT code", "energy_above_hull_meV_per_atom": 0, "magnetic_order": "none"}, "run_times": {"this_property": ["Our DFT code, r²SCAN single point with Bader charges (40 atoms, 100 k-points): 25 s on 16 vCPUs (AMD EPYC)."]}}